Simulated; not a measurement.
{"formula": "CaHfO3", "space_group": "P4/mbm", "property": "relaxed structure and formation energy", "method": {"name": "r²SCAN", "program": "dft", "known_error": "On oxides and halides in our tests, it missed measured formation enthalpies by 0.07 eV per atom and volumes by 1% on average. Its competing phases and elements may have used any of our builds. Put on one zero, their energies agreed within 0.13 meV per atom in nine of ten, but about one magnetic run in fifty ended in another state."}, "notes": ["A learned potential took the relaxation's first steps, and DFT finished it. No distortion of lower symmetry was looked for, except any that an order of spins or orbitals brings, so the crystal may be unstable against one.", "The values with spin–orbit coupling rest on a further run, with no atom moved. All the others leave it out.", "The hull is built from a list of measured and predicted phases of these elements, in the same method. Most of those were relaxed by a learned potential and then loosely by DFT, which in a few left the potential's cell as it was.", "In our tests the cohesive energies of 22 transition metals missed by 0.4 eV per atom on average, and a compound carries its elements' errors in proportion.", "A label such as O1 counts that element's sites, in the structure's order.", "The formation energy is relative to fcc Ca, hcp Hf and O₂ molecules.", "The gap in r²SCAN is typically 20 to 30% too narrow, by our tests.", "With spin–orbit coupling a gap in r²SCAN is usually too narrow, so it needn't be nearer the real one than the gap without."], "structure": {"cell": {"a": 5.623, "c": 4.099}, "sites": [["Ca", "2c", 0, 0.5, 0.5], ["Hf", "2a", 0, 0, 0], ["O", "2b", 0, 0, 0.5], ["O", "4g", 0.1765, 0.6765, 0]], "relaxed_in": "r²SCAN", "before_relaxation": {"source": "a calculated one from the Alexandria database", "space_group": "P4/mbm", "cell": {"a": 5.661, "c": 4.117}, "sites": [["Ca", "2c", 0, 0.5, 0.5], ["Hf", "2a", 0, 0, 0], ["O", "2b", 0, 0, 0.5], ["O", "4g", 0.178, 0.678, 0]]}}, "values": {"formation_energy_eV_per_atom": -3.583, "energy_above_hull_meV_per_atom": 71, "cohesive_energy_eV_per_atom": 6.98, "band_gap_eV": 4.18, "gap_is_direct": true, "least_direct_gap_eV": 4.18, "density_g_per_cm3": 6.83, "volume_Å3_per_atom": 12.96, "magnetic_order": "none", "formation_energy_with_spin_orbit_eV_per_atom": -3.581, "band_gap_with_spin_orbit_eV": 4.07, "least_direct_gap_with_spin_orbit_eV": 4.07, "dimensions_of_bonding": 3, "is_polar": false, "nearest_neighbours_Å": {"Hf–O": 2.05, "Ca–O": 2.48}, "neighbours": {"Ca": "8 O (4 at 2.48 and 4 at 2.81 Å) [distorted CaO₈ cube; 4 more O at 3.29 Å]", "Hf": "6 O (2 at 2.05 and 4 at 2.07 Å) [HfO₆ octahedron]", "O1": "2 Hf at 2.05 Å (180° apart) and 4 Ca at 2.81 Å", "O2": "2 Hf at 2.07 Å (147° apart) and 2 Ca at 2.48 Å"}, "shortest_distances_of_other_pairs_Å": {"Ca–Hf": 3.48, "Ca–Ca": 3.98, "Hf–Hf": 3.98}, "lowest_mixture_of_other_formulas": [{"formula": "Ca2HfO4", "space_group": "Pbam", "share_of_atoms": 0.583, "formation_energy_eV_per_atom": -3.527, "structure_is_from": "the Materials Project"}, {"formula": "Ca2Hf7O16", "space_group": "R-3", "share_of_atoms": 0.417, "formation_energy_eV_per_atom": -3.739, "structure_is_from": "the Materials Project"}], "energy_above_that_mixture_meV_per_atom": 33}, "measured": ["Measured on CaHfO3 (Pnma): formation enthalpy -425.1 kcal/mol (298 K).", "Measured on CaHfO3 (Pnma): formation enthalpy -433 kcal/mol (298 K).", "Measured on CaHfO3 (Pnma): formation enthalpy -433 kcal/mol, or -3.755 eV/atom (298 K)."], "notes_on_the_results": {"notes": ["Through its 8 O, Ca shares edges with 6 Ca and 8 Hf, and corners with 4 Ca. Through its 6 O, Hf shares edges with 8 Ca, and corners with 6 Hf (Hf–O–Hf 147 to 180°).", "The crystal lies 71 meV per atom above another structure of this formula, one from the Materials Project in space group Pnma. That structure has a formation energy of −3.654 eV per atom and 12.7 Å³ per atom, and is listed with 20 atoms in its primitive cell. On its own mesh of k-points, that structure's gap is 5.0 eV in r²SCAN.", "No moments survive from a start with parallel spins.", "The band gap is direct, at Γ."]}, "run_times": {"relaxation_and_ground_state": ["The learned potential PET-MAD, first guess at the structure, which DFT may not use (10 atoms): 15 s on 4 vCPUs (AMD EPYC).", "r²SCAN single point, 3 runs (10 atoms): from 6 s (48 k-points) to 15 s (300 k-points) on 4 vCPUs (AMD EPYC), summing to 29 s.", "r²SCAN relaxation (10 atoms, 72 k-points, 4 steps): 7 s on 4 vCPUs (AMD EPYC).", "r²SCAN single point with band energies, 2 runs (10 atoms, 72 k-points): 5 s (bands at 3 k-points) and 9 s (bands at 54 k-points) on 4 vCPUs (AMD EPYC).", "r²SCAN+SOC single point with band energies (10 atoms, 48 k-points, bands at 10 k-points): 20 s on 4 vCPUs (AMD EPYC).", "r²SCAN+SOC single point with band energies (10 atoms, 48 k-points, with a search for the band edges over many further k-points): 10 s on 16 vCPUs (AMD EPYC).", "Together these used 8.3 vCPU-minutes."]}}